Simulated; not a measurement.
{"formula": "Pd6PtAu", "space_group": "C2/m", "property": "plasma frequency and Fermi velocity", "method": {"name": "r²SCAN", "program": "The DFT code and BoltzTraP2 26.3.1", "known_error": "In our tests on 28 metals, its plasma frequencies missed the measured ones by 13% in the median and were mostly too high, most of all in the magnets Fe and FeSn, at 1.7 and 2.6 times the measured."}, "notes": ["BoltzTraP2 interpolated the bands from 10918 irreducible k-points. The sums over the Fermi surface are at 300 K, without spin–orbit coupling. The plasma frequency is Drude's, unscreened. All electrons are taken to have one mean free path λ, which isn't calculated. Correlations that make electrons heavier are left out.", "These are the figures of the magnetic order that is given, and can change much with that order.", "The remaining notes are on the crystal's structure and ground state.", "The magnetic orders were compared without spin–orbit coupling, which is strong on Pt, and can change which is lowest."], "caution": "Some of these results are doubtful; see the notes after them.", "values": {"plasma_frequency_eV": 4.72, "rms_fermi_velocity_1e5_m_per_s": 3.26, "resistivity_times_mean_free_path_1e-16_ohm_m2": 9.57, "lowest_plasma_frequency_eV": 4.59, "highest_plasma_frequency_eV": 4.85, "resistivity_times_mean_free_path_along_best_axis_1e-16_ohm_m2": 9.2, "resistivity_times_mean_free_path_along_worst_axis_1e-16_ohm_m2": 10.1, "spin_polarisation_of_current_percent": 13}, "structure": {"cell": {"a": 8.822, "b": 3.936, "c": 7.873, "beta": 116.42}, "sites": [["Pd", "4i", 0.249, 0, 0.3723], ["Pd", "4i", 0.2494, 0, 0.8772], ["Pd", "4i", 0.4984, 0, 0.7546], ["Pt", "2a", 0, 0, 0], ["Au", "2c", 0, 0, 0.5]], "relaxed_in": "r²SCAN", "starting_structure": "a calculated one from the Alexandria database"}, "ground_state": {"method": "r²SCAN", "program": "dft", "energy_above_hull_meV_per_atom": 8, "magnetic_order": "ferromagnetic"}, "notes_on_the_results": {"notes": ["The plasma frequency is 4.85 eV at 5° from a, 4.71 along b and 4.59 at 5° from the normal to the ab plane, with a root mean square of 4.72.", "The resistivity times λ is 9.20 × 10⁻¹⁶ Ω m² along b, 9.41 at 4° from a and 10.1 at 4° from the normal to the ab plane, with a harmonic mean of 9.57.", "The mean plasma frequency is 3.56 eV for the majority spin and 3.10 eV for the minority spin, which add in squares. In these sums the two spins have 0.20 and 1.03 states per eV and atom, with root-mean-square velocities of 6.06 and 2.35 × 10⁵ m/s. With one relaxation time, the current's spin polarisation is 13%, in favour of the majority spin.", "These figures aren't quite converged: between the two densest k-meshes that were used, the lowest, the middle and the highest plasma frequency differ by 0.18, 0.14 and 0.19 eV, and their root mean square by 4%.", "The remaining notes are on the crystal's structure and ground state.", "DFT often gives a metal weak moments that the real one lacks, so this one's may not be real.", "Spin–orbit coupling takes the ground state's largest spin moment from 0.53 to 0.32 μB."]}, "run_times": {"this_property": ["r²SCAN single point with band energies, 42 runs (8 atoms, 800 k-points, spin-polarised): from 19 s (bands at 259 k-points) to 85 s (bands at 466 k-points) on 16 vCPUs, summing to 25 min.", "BoltzTraP2, band interpolation and Boltzmann transport, 3 runs (8 atoms): from 28 s (20 bands, 163 irreducible k-points) to 44 s (22 bands, 1,363 irreducible k-points) on 4 vCPUs (Intel Xeon), summing to 1.8 min.", "BoltzTraP2, band interpolation and Boltzmann transport, 2 runs (8 atoms, 23 bands): 66 s (3,727 irreducible k-points) and 6.9 min (10,918 irreducible k-points) on 32 vCPUs.", "Together these used 11 vCPU-hours."]}}